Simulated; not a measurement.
{"formula": "MnScCr2Se6", "space_group": "R3", "property": "orbital make-up of the electronic states", "method": {"name": "r²SCAN, with Löwdin's projections of the states", "program": "our DFT code", "known_error": "In our tests on 61 crystals, our DFT code and VASP agreed within 0.05 eV on a centre and 1 point on a share nine times in ten, but another choice of orbitals often changes a share by 10 to 60% of itself, and typically moves a centre by 0.1 eV, or by 0.3 for an early metal's d and 0.7 for a metal's p."}, "notes": ["Our DFT code projects the states on free atoms' orbitals, made orthogonal by Löwdin's method, and our own script averages over energy, so counts and shares are approximate.", "A shell's centre is the mean energy of the middle 80% of its filled states, over all its element's atoms, and its marks are the means around their 10% and 90% points. Its count includes its share of the bonds, so a formally empty shell has one too.", "Energies are from the Fermi level, and states are counted down to −12 eV, or −17 for Sc 3d, Cr 3d and Se 4p. A shell may have gaps between its marks, so its centre is a mean and needn't be a level. Weight in a distant band can pull a mark far out, and the centre too.", "Densities of states are of both spins, and are converged to about 5%, except beside narrow peaks and in dips. Those at the Fermi level are averaged over about 0.1 eV, so beside a steep edge they take in its tail.", "The rest of the states lies in shells that aren't named, such as most elements' outer s, or in no orbital, as between the atoms. Most metals' empty p shells aren't projected on, so their neighbours' counts and shares take in part of that weight.", "The d shell of Sc is wide enough to take in part of the neighbours' states, so its weight in the filled states and at the Fermi level can be too high.", "These states are calculated without spin–orbit coupling, which would split Se 4p.", "The remaining notes are on the crystal's structure and ground state.", "Without a U, r²SCAN can turn an insulating sulfide or selenide with moments into a metal, as r²SCAN did GaV₄S₈ in our tests, though most such metals had no gap in HSE06 either.", "r²SCAN can give a metal moments that are too large, or that the real one lacks, and can choose the wrong order."], "caution": "The crystal's structure or ground state is in some doubt; see the notes after the results.", "values": {"filled_shells": {"Mn 3d": {"electrons_per_atom": 5.3, "centre_eV": -3.51, "lower_mark_eV": -4.7, "upper_mark_eV": -1.7}, "Sc 3d": {"electrons_per_atom": 1.7, "centre_eV": null, "lower_mark_eV": null, "upper_mark_eV": -1.0}, "Cr 3d": {"electrons_per_atom": 4.7, "centre_eV": -2.5, "lower_mark_eV": -4.8, "upper_mark_eV": -1.2}, "Se 4p": {"electrons_per_atom": 4.7, "centre_eV": -3.02, "lower_mark_eV": -5.0, "upper_mark_eV": -1.1}}, "states_at_the_fermi_level_per_eV_per_atom": 0.37, "mean_states_per_eV_per_atom_in_ranges_from_the_fermi_level": {"−1.5 to 0 eV": 0.5, "−0.3 to 0 eV": 0.35, "0 to 0.3 eV": 0.33, "0 to 1.5 eV": 0.34}, "shares_at_the_fermi_level_percent": {"Se 4p": 58, "Cr 3d": 16, "Mn 3d": 15, "Sc 3d": 5, "the rest": 5}, "states_at_the_fermi_level_per_eV_per_atom_of_its_element": {"Mn 3d": 0.57, "Sc 3d": 0.18, "Cr 3d": 0.29, "Se 4p": 0.36}}, "structure": {"cell": {"a": 6.483, "c": 17.591}, "sites": [["Mn", "3a", 0, 0, 0], ["Sc", "3a", 0, 0, 0.4991], ["Cr", "3a", 0, 0, 0.1868], ["Cr", "3a", 0, 0, 0.6845], ["Se", "9b", 0.0175, 0.3446, 0.2624], ["Se", "9b", 0.0333, 0.6841, 0.7594]], "relaxed_in": "r²SCAN", "starting_structure": "a calculated one from the Alexandria database"}, "ground_state": {"method": "r²SCAN", "program": "our DFT code", "energy_above_hull_meV_per_atom": 100, "magnetic_order": "ferromagnetic"}, "notes_on_the_results": {"notes": ["Part of Sc 3d lies far down, among the s bands, which pull its lower mark down to −9.4 eV, and can pull its centre too, which comes out at −3.01 eV, so neither is given as a value.", "Within 1.5 eV of the Fermi level the density of states, per eV and atom and averaged over about 0.1 eV, is highest (1.11) at the lower end of that range. Within 1.5 eV of the Fermi level it is lowest (0.046) at +0.35 eV.", "The remaining notes are on the crystal's structure and ground state.", "The Mn ions lie on a symmetry axis and, by a rough count from the net moment, may have their d level partly filled, and no run started from a Jahn–Teller distortion that alternates from ion to ion. So r²SCAN could have missed a gap that needs such a distortion, or an order of the orbitals or charges."]}, "run_times": {"this_property": ["Our DFT code, r²SCAN single point with density of states (10 atoms, 7×7×7 k-mesh, 12×12×12 k-mesh for the density of states, spin-polarised): 2.2 min on 16 vCPUs (AMD EPYC)."]}}